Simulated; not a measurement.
{"formula": "CaMg2Au4In", "space_group": "R-3m", "property": "optical response and colour of a metal", "method": {"name": "r²SCAN", "program": "dft", "known_error": "In our tests on 21 metals, its reflectance near 633 nm missed the measured one by 4 percentage points in the median, but by 19 to 28 in copper, TiN and AuAl₂, and in an earlier test by 38 in VN."}, "notes": ["The spectrum is that of independent particles, without local fields or spin–orbit coupling. The free electrons' damping isn't calculated, but taken as 0.1 eV. The transitions between bands are smeared by 0.1 eV, and their lifetimes, which would smooth peaks and dips, are left out.", "A reflectance is a flat surface's at normal incidence, and the colour is that of its mirror reflection in daylight. They and ε are means over polarisations. The film is free-standing and has that mean ε, and the sunlight is AM1.5G. The sphere is far smaller than the wavelength, and a value for a range is a mean over photon energy. The dip is the lowest clear local minimum from 390 to 750 nm, and its place is only rough.", "r²SCAN puts the filled d bands of Au too high, so any transitions from them begin too low, in a true metal by some tenths of an eV.", "The lowest plasmon is taken as the first energy at which ε₁ rises through zero with an ε₂ under 2, or under 5 if that zero is sharp. The strongest peak of energy loss can lie far higher. Over 8 eV ε₁ often grazes zero, so the plasmon can be many eV wide, and another zero could have counted. Its energy hasn't been tested against measurement."], "values": {"unscreened_plasma_energy_of_free_electrons_eV": 6.26, "polarisation_of_plasmon_and_onset": "none, as they are those of the mean ε", "lowest_plasmon_eV": 11.28, "interband_onset_eV": null, "reflectance_percent": {"450 nm": 74, "550 nm": 72, "633 nm": 68, "650 nm": 69}, "permittivity_at_633_nm": {"ε1": -13, "ε2": 19}, "dip_in_reflectance": {"wavelength_nm": 620, "reflectance_percent": 68}, "interband_ε2": {"0.5 eV": 57, "0.75 eV": 52, "1 eV": 55, "1.25 eV": 38, "1.5 eV": 21, "2 eV": 19, "3 eV": 6.3, "5 eV": 4.0}, "plasmonic_quality_−ε1/ε2_at_633_nm": 0.69, "colour_CIELAB": {"L*": 87, "a*": -1, "b*": -3, "C*": 3}, "sunlight_absorbed_by_an_opaque_piece_percent": 24, "daylight_through_a_10_nm_film_percent": 22, "width_of_hyperbolic_range_eV": 0.0, "absorption_of_a_small_sphere_in_water_um2_per_um3": {"400 to 700 nm": 14, "700 to 1350 nm": 3.2}, "mean_interband_ε2_from_800_to_2500_nm": 46}, "structure": {"cell": {"a": 4.668, "c": 25.622}, "sites": [["Ca", "3a", 0, 0, 0], ["Mg", "6c", 0, 0, 0.245], ["Au", "6c", 0, 0, 0.1221], ["Au", "6c", 0, 0, 0.3901], ["In", "3b", 0, 0, 0.5]], "relaxed_in": "r²SCAN", "starting_structure": "a calculated one from the Alexandria database"}, "ground_state": {"method": "r²SCAN", "program": "dft", "energy_above_hull_meV_per_atom": 97, "magnetic_order": "none"}, "notes_on_the_results": {"notes": ["The mean ε₁ first rises through zero at 8.11 eV, but with an ε₂ of 2.1 that is too damped to count as a plasmon. With such a loss a zero counts only if its width is under a fifth of its energy, and this one's width is 3.09 eV. The lowest zero that is sharp, or has little loss, is the plasmon at 11.28 eV.", "Up to 8 eV, the mean ε₂ of the transitions between bands has local peaks of 69 at 0.6 eV and 4.0 at 5.2 eV. It is already over 1 at 0.3 eV, the lowest energy that is looked at, so no onset is given. A clear window, in which it stays under 1 just above the plasmon, is looked for only where the plasmon lies under 5 eV.", "At 633 nm, depending on the polarisation, it reflects 65% across c and 74% along c, a contrast of 8 points by the unrounded values.", "Between 0.5 and 5 eV, a small sphere of it in water absorbs with its most prominent peak at 3.98 eV, where its cross-section for each volume is 154 μm² per μm³ and ε is −2.8 + 2.2i for the polarisation that absorbs most. The sphere's plasmon needs ε₁ near −3.5 and a small ε₂."]}, "run_times": {"this_property": ["r²SCAN single point with independent-particle optics (8 atoms, 400 k-points, 113 bands, k·p interpolation between the k-points): 83 s on 4 vCPUs (Intel Xeon)."]}}